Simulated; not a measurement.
{"formula": "Ti2CoNiIr2Ga2", "space_group": "P-4m2", "property": "electric field gradients and quadrupole couplings", "method": {"name": "r²SCAN", "program": "our DFT code", "known_error": "These runs use our DFT code's usual PAW data, as the ground state did."}, "notes": ["The gradients are for atoms at rest. Vzz is the tensor's principal value of largest size. A coupling is the size of eQVzz/h, for the isotope's tabulated quadrupole moment Q (Stone, IAEA, INDC(NDS)-0833, 2021). A site's number counts its element's sites in the structure's order.", "Spin–orbit coupling is left out, which can move the gradients at and beside Ir. In our tests it moved some heavy elements' by next to nothing, and Bi's in Bi₂Se₃ by over half.", "The gradients are those of the magnetic state, whose order, uneven filling of the orbitals or slight distortion can give a site a gradient or an asymmetry that the structure's symmetry forbids. Where it makes a site's atoms differ, the largest is given. An NQR line leaves out the hyperfine field of that order, which would split it.", "The remaining notes are on the crystal's structure and ground state.", "r²SCAN can give a metal moments that are too large, or that the real one lacks, and can choose the wrong order."], "caution": "Some of these results are doubtful; see the notes after them.", "structure": {"cell": {"a": 4.248, "c": 6.004}, "sites": [["Ti", "2g", 0, 0.5, 0.2494], ["Co", "1a", 0, 0, 0], ["Ni", "1c", 0.5, 0.5, 0.5], ["Ir", "1b", 0.5, 0.5, 0], ["Ir", "1d", 0, 0, 0.5], ["Ga", "2g", 0, 0.5, 0.7504]], "relaxed_in": "r²SCAN", "starting_structure": "a calculated one from the Open Quantum Materials Database"}, "values": {"sites": {"Ti": {"Vzz_1e21_V_per_m2": -0.28, "asymmetry": 0.94, "isotope": "49Ti", "quadrupole_coupling_size_MHz": 1.7, "highest_NQR_line_MHz": 0.33}, "Co": {"Vzz_1e21_V_per_m2": -0.03}, "Ni": {"Vzz_1e21_V_per_m2": 0.04, "asymmetry": 0.0, "isotope": "61Ni", "quadrupole_coupling_size_MHz": 0.172, "highest_NQR_line_MHz": 0.086}, "Ir1": {"Vzz_1e21_V_per_m2": 7.52, "asymmetry": 0.0, "Vzz_axis": "along c", "isotope": "191Ir", "quadrupole_coupling_size_MHz": 148, "highest_NQR_line_MHz": 74.2}, "Ir2": {"Vzz_1e21_V_per_m2": -7.2, "asymmetry": 0.0, "Vzz_axis": "along c", "isotope": "191Ir", "quadrupole_coupling_size_MHz": 142, "highest_NQR_line_MHz": 71.1}, "Ga": {"Vzz_1e21_V_per_m2": -0.23, "asymmetry": 0.81, "isotope": "69Ga", "quadrupole_coupling_size_MHz": 0.966, "highest_NQR_line_MHz": 0.534}}}, "ground_state": {"method": "r²SCAN", "program": "our DFT code", "energy_above_hull_meV_per_atom": 0, "magnetic_order": "antiferromagnetic"}, "notes_on_the_results": {"notes": ["By Löwdin's projections in our DFT code, Ir1's d orbitals hold 8.06 electrons, and dxy + dx²−y² − (dxz + dyz)/2 − dz² is −0.01, with z along the axis of Vzz; Ir2's d orbitals hold 8.09 electrons, and dxy + dx²−y² − (dxz + dyz)/2 − dz² is +0.02, with z along the axis of Vzz. These counts move charge from anions to cations, so they compare only between sites with like neighbours, and to about 0.03 electron. A positive imbalance makes Vzz more positive, but uneven p orbitals, which aren't counted, often outweigh it.", "The gradient at Ir1 and Ir2 is less sure than the known error says.", "The gradient at Ni is less sure than the known error says. In our repeats of gradients over 0.3 × 10²¹ V/m² that passed our other checks, our DFT code's and VASP's sizes differed by over a quarter at 17 of 48 sites of Ni, against 4% of the sites of most other elements.", "At Ti, Co, Ni and Ga, a coarser mesh of k-points may change the gradient by up to a quarter, or by 0.04 × 10²¹ V/m² where it is small.", "At Co the asymmetry comes out as 0.00, and 59Co's coupling and highest NQR line as 0.332 and 0.071 MHz. Only Vzz is given as a value, and it shows only that the gradient is near zero, since in a metal so small a one may be mostly the k-mesh's noise.", "Where the asymmetry is near 1, Vzz's sign and axis say little."]}, "run_times": {"this_property": ["Our DFT code, r²SCAN single point with electric field gradients (16 atoms, 864 k-points, spin-polarised): 2.3 min on 16 vCPUs (Intel Xeon).", "Our DFT code, r²SCAN single point with electric field gradients on a coarser k-mesh as a check (16 atoms, 392 k-points, spin-polarised): 3.2 min on 4 vCPUs (Intel Xeon).", "Our DFT code, r²SCAN single point (16 atoms, 384 k-points, spin-polarised): 96 s on 16 vCPUs (AMD EPYC).", "Together these used 75 vCPU-minutes."]}}